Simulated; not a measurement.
{"material": "amorphous Zr₀.₈Si₀.₂O₂ on monolayer WS₂", "family": "amorphous insulators on monolayer channels", "design": {"channel": "WS2", "host": "Zr", "guest": "Si", "share": 0.2, "nitrogen": 0}, "what": "one periodic stack of amorphous Zr₀.₈Si₀.₂O₂ and monolayer WS₂, with two interfaces", "formula": "W12Zr32H8O84S24Si8", "method": "A stack is periodic, with one perfect trigonal prismatic sheet of 12 formula units between the two faces of a film of the insulator. The film was melted and quenched alone by the learned potential PET-MAD, with every mass set to 25 u, and four hydrogens on each face, which extra anions balance (two H₂O in an oxide). Restraints kept it within 21 Å, the anions apart, and each hydrogen on an anion near its face. That potential, with D3's dispersion, laid the sheet on the film and set the stack's height. Then r²SCAN+rVV10 relaxed its atoms for up to about eight steps at Γ, and r²SCAN at one other k-point lined up the sheet and the film's middle by the potentials at their atoms. The insulator's edges are medians over 6 cells of the glass alone, which PET-MAD quenched and r²SCAN relaxed. They are from PBE0 with 1/ε∞ of exact exchange, in one snapshot of PET-MAD's zero-point and 300 K vibrations. The sheet is cut from the 2H crystal, as r²SCAN+rVV10 relaxes that. Its edges are the free sheet's in HSE06, each moved as spin–orbit coupling moves r²SCAN's. The code is our DFT code, but for the crystal, the spin–orbit shifts and the glass's ε∞, which are VASP's.", "check_against_measurements": {"summary": "This method failed its check, against 20 barriers for holes by photoemission on MoS₂ and WS₂ of one or more layers. A change of insulator was 1.31 eV off (root mean square), where 0.5 was allowed and predicting no change gives 1.28. The values were 1.0 eV off, and the worst, one each of TiO₂ and ZnO, 2.5 eV. Three changes of channel on silica were 0.95 eV off, against 0.57. Six conduction edges by internal photoemission were from 0.4 eV too low to 1.4 eV too high. These figures are from before hydrogen was tethered to the anions in the melt. The channel's gap, which the barrier for electrons subtracts, is unchecked, as are the density, the permittivity and the bonds.", "properties": {}}, "caveats": ["The barriers rest on the dipoles of the film's faces, which the potential and the assumed amount of hydrogen set, and the standard errors leave that out. The potential feels no long-range field, and nothing keeps a film unpolarised. So a stack's barriers are for the film's middle, between faces whose own can differ by 2 eV. An insulator that is grown on a sheet may meet it quite differently, and its screening of the sheet's gap isn't included.", "A stack has a gap if r²SCAN gives it over 0.3 eV at its one k-point. The others are averaged in, and the mean is unsound if they are the majority.", "By our own rule, a cell is partly crystallised if its cations' strongest Bragg peak is over half a perfect crystal's. Glassy ones have 0.15 to 0.4 of it, and some lie between.", "The hybrid's gaps of these glasses can miss those of real films by about 2 eV either way. Silica's is 9.9 eV against a measured 8.9 (Afanas'ev and Stesmans, 2000).", "The quick quench leaves defects in some films, such as molecules of water, or silicon with under four anions."], "against_photoemission": "This very pair wasn't compared. In the check's ZrO₂ on monolayer WS₂, the barrier for holes is 0.57 eV below one group's measured value. This design may miss by another amount.", "this_stack": {"electron_barrier_ev": 1.532, "hole_barrier_ev": 2.482, "r2scan_gap_at_one_k_point_ev": 2.467}, "mean_of_all_stacks": {"electron_barrier_ev": 1.439, "hole_barrier_ev": 2.573, "percent_with_a_gap": 100.0}, "partly_crystallised": false, "strongest_bragg_peak_of_the_cations": 0.255, "closest_pair_across_without_hydrogen": {"atoms": "S–O", "angstrom": 2.77}, "hydrogens_on_no_anion": 0, "quench_ps": 14.4, "structure_from_learned_potential": {"lattice_angstrom": [[10.97, 0.0, 0.0], [-5.485, 9.5, 0.0], [0.0, 0.0, 26.316]], "sites_fractional": [["W", 0.1661, 0.6854, 0.0442], ["S", 0.832, 0.3518, 0.9851], ["S", 0.8325, 0.3527, 0.1038], ["W", 0.3332, 0.0183, 0.0438], ["S", 0.9991, 0.6851, 0.9847], ["S", 0.9993, 0.6862, 0.1033], ["W", 0.1663, 0.1855, 0.0443], ["S", 0.8326, 0.852, 0.9848], ["S", 0.8339, 0.8528, 0.1033], ["W", 0.3322, 0.5197, 0.0454], ["S", 1.0, 0.1856, 0.985], ["S", 0.9989, 0.1859, 0.1028], ["W", 0.4989, 0.8518, 0.0443], ["S", 0.1667, 0.5187, 0.9851], ["S", 0.1648, 0.5192, 0.1041], ["W", 0.4992, 0.352, 0.0448], ["S", 0.1666, 0.0197, 0.9846], ["S", 0.1671, 0.018, 0.1026], ["W", 0.6662, 0.6858, 0.0442], ["S", 0.3327, 0.3545, 0.9867], ["S", 0.3321, 0.3516, 0.1042], ["W", 0.8324, 0.0183, 0.0441], ["S", 0.4985, 0.6843, 0.9852], ["S", 0.5005, 0.6865, 0.104], ["W", 0.6662, 0.1851, 0.0448], ["S", 0.3327, 0.8517, 0.9844], ["S", 0.3323, 0.8524, 0.1035], ["W", 0.8324, 0.5185, 0.0443], ["S", 0.5006, 0.1862, 0.9856], ["S", 0.4983, 0.1848, 0.1039], ["W", 0.9996, 0.8523, 0.0439], ["S", 0.6649, 0.518, 0.9852], ["S", 0.6662, 0.5195, 0.1037], ["W", 0.9991, 0.3529, 0.0443], ["S", 0.6659, 0.0187, 0.985], ["S", 0.6663, 0.0182, 0.1037], ["Zr", 0.9747, 0.41, 0.3398], ["O", 0.9623, 0.2511, 0.6817], ["O", 0.63, 0.0569, 0.4323], ["Zr", 0.0005, 0.1232, 0.3485], ["O", 0.4441, 0.3434, 0.3336], ["O", 0.971, 0.2692, 0.498], ["O", 0.7446, 0.4035, 0.6478], ["O", 0.1415, 0.5043, 0.3918], ["Zr", 0.3241, 0.2764, 0.8274], ["Zr", 0.3779, 0.2713, 0.5056], ["O", 0.4995, 0.0983, 0.3272], ["Zr", 0.762, 0.2174, 0.6557], ["O", 0.7611, 0.2679, 0.3278], ["O", 0.0561, 0.7635, 0.8166], ["O", 0.2499, 0.7638, 0.4026], ["Zr", 0.314, 0.905, 0.3426], ["O", 0.0849, 0.9361, 0.7261], ["Zr", 0.0538, 0.955, 0.7965], ["O", 0.5242, 0.4842, 0.5249], ["O", 0.6771, 0.9946, 0.6767], ["O", 0.2245, 0.0741, 0.476], ["Si", 0.955, 0.9269, 0.6057], ["Zr", 0.6597, 0.9822, 0.7531], ["Zr", 0.1055, 0.4041, 0.5524], ["O", 0.3399, 0.6095, 0.6749], ["O", 0.3874, 0.2378, 0.5758], ["O", 0.6345, 0.2985, 0.5311], ["Zr", 0.6944, 0.6598, 0.797], ["O", 0.2825, 0.0511, 0.2353], ["Zr", 0.4304, 0.6056, 0.5128], ["Zr", 0.6241, 0.3643, 0.7331], ["Zr", 0.5653, 0.4003, 0.6055], ["Zr", 0.2747, 0.3619, 0.3065], ["O", 0.8551, 0.1207, 0.7742], ["O", 0.2128, 0.7663, 0.7425], ["O", 0.0324, 0.0581, 0.6443], ["O", 0.4834, 0.2979, 0.7866], ["O", 0.2078, 0.7756, 0.2894], ["Zr", 0.1517, 0.8376, 0.6815], ["O", 0.1934, 0.2723, 0.3819], ["O", 0.2366, 0.0091, 0.379], ["Si", 0.0816, 0.2195, 0.6552], ["O", 0.5333, 0.3523, 0.4457], ["O", 0.4796, 0.3219, 0.6779], ["O", 0.0235, 0.8207, 0.6144], ["O", 0.2591, 0.0377, 0.8259], ["O", 0.0074, 0.9701, 0.5478], ["O", 0.0702, 0.8246, 0.4535], ["O", 0.1652, 0.6812, 0.6288], ["O", 0.5432, 0.579, 0.8479], ["O", 0.182, 0.5395, 0.4858], ["Si", 0.1371, 0.9811, 0.4262], ["Zr", 0.663, 0.0638, 0.3594], ["Si", 0.4179, 0.9883, 0.6078], ["Zr", 0.3937, 0.6122, 0.8207], ["O", 0.7885, 0.5287, 0.777], ["O", 0.9021, 0.7621, 0.3468], ["O", 0.6909, 0.2199, 0.7251], ["O", 0.579, 0.7596, 0.5481], ["O", 0.1155, 0.1679, 0.8045], ["O", 0.7289, 0.6241, 0.4367], ["Zr", 0.6637, 0.9256, 0.5968], ["O", 0.0585, 0.0596, 0.199], ["O", 0.9387, 0.5597, 0.3897], ["O", 0.2895, 0.3007, 0.2345], ["O", 0.1931, 0.2794, 0.7019], ["O", 0.3718, 0.2482, 0.8973], ["Zr", 0.7186, 0.4892, 0.4944], ["Zr", 0.7786, 0.2338, 0.5274], ["Zr", 0.9975, 0.6031, 0.765], ["O", 0.4855, 0.8691, 0.3509], ["O", 0.3851, 0.5145, 0.4318], ["O", 0.6407, 0.0121, 0.5234], ["Zr", 0.1304, 0.3525, 0.439], ["Si", 0.3103, 0.6756, 0.6259], ["Zr", 0.0475, 0.2799, 0.7601], ["O", 0.4981, 0.9879, 0.783], ["O", 0.7715, 0.5638, 0.5689], ["O", 0.5904, 0.5515, 0.7327], ["O", 0.2425, 0.3481, 0.506], ["O", 0.1518, 0.3138, 0.6065], ["Si", 0.1902, 0.1302, 0.2383], ["O", 0.7901, 0.9789, 0.3458], ["O", 0.0498, 0.679, 0.5307], ["O", 0.9385, 0.5512, 0.2965], ["O", 0.0041, 0.9996, 0.4088], ["O", 0.8154, 0.6635, 0.8715], ["O", 0.3251, 0.9581, 0.5568], ["O", 0.5796, 0.1133, 0.6089], ["O", 0.8481, 0.8555, 0.8], ["O", 0.7908, 0.8528, 0.6156], ["Si", 0.8754, 0.6063, 0.3415], ["O", 0.9296, 0.4016, 0.5828], ["O", 0.9364, 0.2418, 0.3916], ["O", 0.0341, 0.448, 0.7782], ["O", 0.3073, 0.4469, 0.7732], ["O", 0.1272, 0.1092, 0.2959], ["O", 0.3192, 0.7356, 0.8461], ["Zr", 0.7874, 0.8124, 0.3985], ["Zr", 0.5932, 0.2999, 0.3052], ["O", 0.2716, 0.4222, 0.8678], ["O", 0.5792, 0.3077, 0.2315], ["Zr", 0.0706, 0.6254, 0.4522], ["O", 0.5903, 0.695, 0.3747], ["O", 0.2983, 0.5887, 0.5734], ["Zr", 0.3035, 0.8804, 0.8071], ["O", 0.8204, 0.1363, 0.59], ["O", 0.4715, 0.7793, 0.4608], ["Zr", 0.5414, 0.4904, 0.3932], ["O", 0.3328, 0.9908, 0.6566], ["O", 0.437, 0.8431, 0.6151], ["O", 0.9656, 0.6313, 0.6903], ["O", 0.8718, 0.4445, 0.4796], ["O", 0.7036, 0.4959, 0.3418], ["O", 0.0605, 0.3135, 0.3013], ["O", 0.5703, 0.7701, 0.7788], ["O", 0.5038, 0.5292, 0.6268], ["Zr", 0.9306, 0.5797, 0.611], ["Zr", 0.3784, 0.6736, 0.3867], ["Zr", 0.1293, 0.8871, 0.532], ["O", 0.35, 0.5569, 0.3228], ["Zr", 0.4062, 0.4676, 0.694], ["O", 0.7465, 0.9048, 0.4559], ["Si", 0.6181, 0.9292, 0.4697], ["H", 0.3712, 0.1016, 0.2177], ["H", 0.0351, 0.1223, 0.1814], ["H", 0.5308, 0.3461, 0.2126], ["H", 0.1118, 0.7057, 0.2806], ["H", 0.9107, 0.6844, 0.8631], ["H", 0.2881, 0.424, 0.9039], ["H", 0.3757, 0.1628, 0.9003], ["H", 0.7724, 0.5852, 0.8951]]}, "structure_after_r2scan": {"lattice_angstrom": [[10.97, 0.0, 0.0], [-5.485, 9.5, 0.0], [0.0, 0.0, 26.316]], "sites_fractional": [["W", 0.1941, 0.7155, 0.0425], ["S", 0.8611, 0.3819, 0.9831], ["S", 0.861, 0.382, 0.1025], ["W", 0.3615, 0.0484, 0.0418], ["S", 0.0272, 0.7148, 0.9827], ["S", 0.0277, 0.7157, 0.1023], ["W", 0.1948, 0.2153, 0.0426], ["S", 0.8606, 0.8814, 0.9826], ["S", 0.8608, 0.8812, 0.102], ["W", 0.3607, 0.5492, 0.0436], ["S", 0.028, 0.2156, 0.983], ["S", 0.0276, 0.2152, 0.1019], ["W", 0.5276, 0.8819, 0.0424], ["S", 0.1945, 0.5487, 0.9833], ["S", 0.1935, 0.5493, 0.1027], ["W", 0.5269, 0.3812, 0.0429], ["S", 0.1937, 0.0484, 0.9826], ["S", 0.1962, 0.0481, 0.1013], ["W", 0.694, 0.7152, 0.0425], ["S", 0.3611, 0.3842, 0.9841], ["S", 0.3605, 0.3813, 0.1029], ["W", 0.8608, 0.048, 0.0424], ["S", 0.5267, 0.7144, 0.983], ["S", 0.5284, 0.7163, 0.1025], ["W", 0.6947, 0.2152, 0.0428], ["S", 0.3609, 0.8812, 0.9825], ["S", 0.3611, 0.8823, 0.1019], ["W", 0.8611, 0.5484, 0.0428], ["S", 0.5295, 0.2162, 0.9831], ["S", 0.527, 0.214, 0.1022], ["W", 0.0276, 0.8817, 0.0424], ["S", 0.6931, 0.5471, 0.9835], ["S", 0.694, 0.5484, 0.1024], ["W", 0.0277, 0.3824, 0.0428], ["S", 0.6944, 0.0487, 0.9829], ["S", 0.6944, 0.0481, 0.1022], ["Zr", 0.9634, 0.3994, 0.3416], ["O", 0.9568, 0.2418, 0.6827], ["O", 0.617, 0.0438, 0.4329], ["Zr", 0.9907, 0.114, 0.3498], ["O", 0.4349, 0.336, 0.334], ["O", 0.9626, 0.2611, 0.499], ["O", 0.7404, 0.3959, 0.6495], ["O", 0.1321, 0.4937, 0.3929], ["Zr", 0.3372, 0.3035, 0.8299], ["Zr", 0.3701, 0.2622, 0.5056], ["O", 0.4878, 0.0866, 0.3285], ["Zr", 0.759, 0.2108, 0.6559], ["O", 0.7497, 0.2557, 0.3301], ["O", 0.0474, 0.7534, 0.8168], ["O", 0.2401, 0.7535, 0.4032], ["Zr", 0.3023, 0.8926, 0.3427], ["O", 0.0971, 0.9464, 0.7318], ["Zr", 0.0545, 0.9588, 0.8018], ["O", 0.5167, 0.4752, 0.5253], ["O", 0.6743, 0.9879, 0.6775], ["O", 0.2172, 0.0651, 0.476], ["Si", 0.9477, 0.9199, 0.605], ["Zr", 0.6586, 0.9821, 0.754], ["Zr", 0.0988, 0.3948, 0.5537], ["O", 0.3322, 0.6007, 0.6754], ["O", 0.3814, 0.227, 0.5754], ["O", 0.6295, 0.2926, 0.5327], ["Zr", 0.6879, 0.6504, 0.7951], ["O", 0.2762, 0.0454, 0.2372], ["Zr", 0.4217, 0.5965, 0.5142], ["Zr", 0.616, 0.3525, 0.7326], ["Zr", 0.5591, 0.3907, 0.6054], ["Zr", 0.264, 0.3519, 0.307], ["O", 0.8559, 0.1157, 0.7761], ["O", 0.2036, 0.7595, 0.7414], ["O", 0.0256, 0.0479, 0.6451], ["O", 0.4707, 0.2858, 0.7844], ["O", 0.1963, 0.7613, 0.2897], ["Zr", 0.1421, 0.8389, 0.6835], ["O", 0.184, 0.2611, 0.3825], ["O", 0.226, 0.9979, 0.3789], ["Si", 0.0754, 0.2099, 0.6564], ["O", 0.526, 0.343, 0.4465], ["O", 0.473, 0.3121, 0.6769], ["O", 0.0172, 0.8151, 0.6141], ["O", 0.249, 0.0192, 0.8339], ["O", 0.0019, 0.9647, 0.5473], ["O", 0.0621, 0.8152, 0.4542], ["O", 0.1554, 0.6733, 0.6305], ["O", 0.5195, 0.5414, 0.8405], ["O", 0.1737, 0.529, 0.4868], ["Si", 0.1281, 0.9712, 0.4266], ["Zr", 0.6507, 0.0503, 0.3601], ["Si", 0.4103, 0.9804, 0.6081], ["Zr", 0.3866, 0.6135, 0.8181], ["O", 0.7788, 0.5178, 0.7757], ["O", 0.8899, 0.7504, 0.3473], ["O", 0.6862, 0.2098, 0.7256], ["O", 0.5674, 0.7524, 0.5491], ["O", 0.1271, 0.1764, 0.8071], ["O", 0.7207, 0.615, 0.4375], ["Zr", 0.655, 0.9185, 0.5979], ["O", 0.0542, 0.0493, 0.1971], ["O", 0.9315, 0.5514, 0.3904], ["O", 0.2755, 0.2917, 0.2354], ["O", 0.1878, 0.2692, 0.7027], ["O", 0.3757, 0.2502, 0.8969], ["Zr", 0.7117, 0.4831, 0.4956], ["Zr", 0.7721, 0.2267, 0.5279], ["Zr", 0.9899, 0.598, 0.765], ["O", 0.4736, 0.8565, 0.3511], ["O", 0.3752, 0.5031, 0.4331], ["O", 0.6326, 0.0043, 0.5244], ["Zr", 0.1219, 0.3422, 0.4402], ["Si", 0.3002, 0.6681, 0.6271], ["Zr", 0.0478, 0.2775, 0.7615], ["O", 0.4913, 0.9792, 0.7824], ["O", 0.7654, 0.5568, 0.5701], ["O", 0.5841, 0.5442, 0.7305], ["O", 0.2335, 0.3382, 0.5076], ["O", 0.1468, 0.3057, 0.6079], ["Si", 0.1801, 0.1207, 0.2386], ["O", 0.7806, 0.9688, 0.3474], ["O", 0.0434, 0.6716, 0.5315], ["O", 0.9251, 0.5369, 0.2974], ["O", 0.9944, 0.9888, 0.4096], ["O", 0.8017, 0.6498, 0.8695], ["O", 0.321, 0.9491, 0.556], ["O", 0.5733, 0.1036, 0.61], ["O", 0.8473, 0.8447, 0.7999], ["O", 0.7835, 0.8457, 0.6146], ["Si", 0.8648, 0.5948, 0.3426], ["O", 0.9231, 0.3931, 0.5839], ["O", 0.9281, 0.2318, 0.3936], ["O", 0.0272, 0.4428, 0.7766], ["O", 0.2992, 0.449, 0.7709], ["O", 0.1138, 0.0982, 0.2958], ["O", 0.3127, 0.7321, 0.8463], ["Zr", 0.7777, 0.8025, 0.3995], ["Zr", 0.5824, 0.2873, 0.3065], ["O", 0.2576, 0.4337, 0.8666], ["O", 0.5699, 0.2856, 0.2327], ["Zr", 0.0627, 0.6165, 0.4535], ["O", 0.5804, 0.6839, 0.376], ["O", 0.2881, 0.5812, 0.5745], ["Zr", 0.2953, 0.8748, 0.8072], ["O", 0.8141, 0.1282, 0.5907], ["O", 0.4609, 0.7685, 0.462], ["Zr", 0.532, 0.4802, 0.394], ["O", 0.3227, 0.9848, 0.6556], ["O", 0.4282, 0.835, 0.6167], ["O", 0.9555, 0.6344, 0.6907], ["O", 0.8636, 0.4368, 0.48], ["O", 0.6931, 0.4829, 0.3438], ["O", 0.0495, 0.3036, 0.3029], ["O", 0.5711, 0.7668, 0.7816], ["O", 0.4932, 0.5177, 0.6253], ["Zr", 0.9251, 0.5738, 0.6128], ["Zr", 0.368, 0.662, 0.3876], ["Zr", 0.1244, 0.8805, 0.5325], ["O", 0.3405, 0.5468, 0.3241], ["Zr", 0.3983, 0.4577, 0.6928], ["O", 0.736, 0.8941, 0.4571], ["Si", 0.6072, 0.9186, 0.4712], ["H", 0.3664, 0.0997, 0.2206], ["H", 0.0125, 0.1043, 0.1865], ["H", 0.5661, 0.3469, 0.2075], ["H", 0.1012, 0.6905, 0.2802], ["H", 0.8998, 0.6785, 0.8599], ["H", 0.2636, 0.4387, 0.9031], ["H", 0.3572, 0.1543, 0.8931], ["H", 0.7633, 0.5658, 0.8899]]}, "definitions": "The barrier for holes is the channel's valence edge less the insulator's, and that for electrons is the insulator's conduction edge less the channel's. By our own rule, the glass's valence edge passes over one filled level for every 20 anions, which in oxides usually puts it 0.2 to 0.7 eV under the highest, and with nitrogen can put it further. Its conduction edge passes over up to as many empty levels that are spread over fewer than ten atoms.", "run_times": ["r²SCAN and HSE06 on the channel in our DFT code, 2 runs (3 to 12 atoms): 22 to 28 s each on 16 vCPUs (AMD EPYC, Intel Xeon).", "melt, quench and vibrations of the glass with PET-MAD, 6 runs (105 atoms): 1,976 to 2,163 s each on 4 vCPUs (AMD EPYC).", "r²SCAN relaxation of the glass in our DFT code, 6 runs (105 atoms): 172 to 545 s each on 16 vCPUs (AMD EPYC, Intel Xeon).", "levels of the glass in our DFT code, once with HSE06 and twice with dielectric-dependent PBE0, 6 runs (105 atoms): 219 to 463 s each on 16 vCPUs (AMD EPYC, Intel Xeon).", "melt and quench of the film with PET-MAD, 16 runs (132 atoms): 818 to 2,270 s each on 4 vCPUs (AMD EPYC, Intel Xeon).", "relaxation of the sheet on the film with PET-MAD and D3, 16 runs (168 atoms): 542 to 811 s each on 4 vCPUs (AMD EPYC).", "r²SCAN+rVV10 relaxation of the stack in our DFT code, 16 runs (168 atoms): 67 to 172 s each on 16 vCPUs (AMD EPYC, Intel Xeon)."]}